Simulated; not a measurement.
{"material": "amorphous Fe₄₈Co₄₀P₁₂", "nominal_atomic_percent": {"Co": 40.0, "Fe": 48.0, "P": 12.0}, "how_its_cells_were_made": "The learned potential PET-OMat-S 1.0 cooled 4 melts of about 100 atoms (starting temperature 1600 to 1800 K) at 17 to 20 K/ps, with its pressure corrected to DFT's, to 45% of their starting temperature, and then to 300 K in a few ps. VASP, in r²SCAN at one k-point, with collinear spin from a ferromagnetic start, then relaxed each glass's atoms and volume at 0 K. So fast a quench leaves more disorder than a real glass has, and the composition may really crystallise or unmix.", "cell": "Number 1 of 4. One cell's values scatter about the glass's.", "atoms_in_the_cell": {"Co": 40, "Fe": 48, "P": 12}, "structure": {"method": "A learned potential's quench, relaxed in r²SCAN by VASP.", "cubic_cell_side_angstrom": 10.492, "positions_angstrom": {"Co": [[6.51, 2.86, 0.47], [4.44, 6.69, 1.88], [0.48, 5.11, 8.49], [10.42, 9.75, 4.0], [0.53, 0.93, 2.37], [6.67, 5.46, 1.18], [9.01, 7.83, 8.26], [4.86, 3.37, 3.85], [0.01, 7.7, 2.54], [7.64, 4.11, 7.16], [3.66, 1.86, 8.2], [5.91, 5.76, 3.44], [0.75, 9.39, 0.83], [6.72, 9.12, 8.7], [3.99, 0.91, 5.81], [2.67, 7.31, 0.3], [9.13, 9.82, 1.86], [6.69, 7.7, 1.82], [1.44, 7.25, 4.53], [6.63, 4.28, 5.13], [4.73, 5.8, 10.14], [9.43, 9.76, 9.7], [2.65, 3.04, 5.15], [4.43, 8.85, 6.3], [5.44, 6.55, 5.75], [0.05, 3.98, 0.4], [5.11, 4.95, 7.6], [6.52, 1.7, 4.67], [1.83, 0.73, 4.31], [4.96, 8.23, 10.28], [9.14, 4.47, 4.58], [8.04, 10.16, 5.15], [0.61, 9.61, 7.68], [7.18, 6.48, 7.6], [8.81, 1.16, 3.39], [1.0, 5.06, 5.6], [7.92, 1.8, 7.1], [10.11, 1.25, 8.32], [10.07, 0.77, 5.82], [7.0, 7.14, 9.92]], "Fe": [[9.04, 5.84, 9.65], [7.15, 3.41, 2.88], [0.94, 7.12, 7.07], [9.7, 8.46, 5.89], [8.95, 3.26, 9.03], [9.68, 3.15, 2.44], [4.71, 9.21, 1.86], [10.28, 3.31, 6.83], [8.69, 5.82, 2.44], [5.99, 0.48, 7.41], [7.68, 0.94, 9.45], [2.85, 8.42, 8.45], [8.62, 10.06, 7.47], [0.41, 2.68, 4.45], [6.78, 4.77, 9.33], [0.59, 7.87, 9.41], [9.89, 1.4, 0.24], [3.16, 6.66, 6.4], [6.02, 8.16, 4.05], [8.97, 7.8, 0.63], [3.11, 5.22, 3.68], [2.51, 4.66, 0.72], [6.96, 9.63, 0.52], [2.23, 3.12, 2.69], [3.76, 2.39, 0.2], [3.72, 7.59, 4.14], [1.3, 2.88, 9.01], [4.75, 4.18, 1.73], [5.34, 1.46, 2.05], [2.67, 6.04, 8.8], [6.8, 10.21, 2.96], [1.62, 1.51, 6.78], [5.19, 2.79, 6.49], [0.72, 5.07, 2.99], [2.02, 9.14, 2.9], [8.39, 8.18, 3.5], [9.36, 5.76, 6.89], [6.92, 8.46, 6.42], [5.02, 7.31, 8.13], [0.51, 6.26, 0.67], [1.74, 0.46, 9.55], [2.5, 4.16, 7.16], [5.97, 2.6, 8.72], [1.98, 9.25, 5.7], [7.71, 6.4, 5.12], [2.96, 0.63, 1.67], [4.96, 0.31, 9.85], [4.03, 9.93, 3.92]], "P": [[3.79, 3.97, 9.11], [1.48, 2.25, 0.75], [5.82, 10.18, 5.19], [2.15, 6.76, 2.35], [8.52, 2.5, 5.11], [9.9, 6.51, 4.48], [3.04, 9.42, 0.16], [8.37, 4.14, 0.72], [4.24, 4.67, 5.55], [3.73, 1.61, 3.68], [3.12, 10.37, 7.53], [7.71, 1.21, 1.42]]}}, "density": {"method": "The volume that VASP's r²SCAN gave after the learned potential's quench.", "known_error": "Against 31 measured amorphous metals it was 3% high on average, and its root-mean-square error in a change was 9%.", "g_per_cm3": 7.78}}